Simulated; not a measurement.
{"formula": "Tm3PbC", "space_group": "Pm-3m", "property": "vacancy", "of": {"defect": "C vacancy", "charge": 0}, "method": {"name": "r²SCAN supercell, relaxed in a fixed cell", "program": "our DFT code", "known_error": "In 25 pure metals the vacancy's energy was 0.3 eV from the measured one on average and up to 1.1 eV off; no alloy or metallic compound was checked, and of magnetic compounds only two oxides, whose O vacancies were 0.3 and 0.9 eV too high."}, "notes": ["It is in a supercell of 50 atoms that repeats every 10.7 Å.", "Its cell was run without spin, so no moment was looked for.", "The 4f electrons of Tm are held in the core, so their moments are left out, and their number can't change beside a vacancy.", "In the compound the chemical potential of C is at most its element's, and wherever it is lower, the vacancy costs less by as much.", "The values leave out spin–orbit coupling.", "The remaining notes are on the crystal's structure and ground state.", "Tm is calculated as trivalent, with its 4f electrons held in the core, so their moment and levels are left out. Its PAW file is pslibrary's, regenerated with an added f projector that was set by agreement with VASP.", "The ground state's values with spin–orbit coupling are our DFT code's without it, plus the changes that VASP finds in r²SCAN, since our DFT code can't add it with our PAW files that hold 4f electrons in the core."], "structure": {"cell": {"a": 4.803}, "sites": [["Tm", "3c", 0, 0.5, 0.5], ["Pb", "1a", 0, 0, 0], ["C", "1b", 0.5, 0.5, 0.5]], "relaxed_in": "r²SCAN", "starting_structure": "a calculated one from the Materials Project"}, "values": {"formation_energy_with_its_atom_put_in_its_element_eV": 2.62, "the_same_with_no_atom_moved_eV": 2.7, "element_as": "graphite (space group P6_3/mmc)", "change_of_net_moment_without_4f_moments_muB": null}, "ground_state": {"method": "r²SCAN", "program": "our DFT code", "energy_above_hull_meV_per_atom": 0, "magnetic_order_without_4f_moments": "none"}, "notes_on_the_results": {"notes": ["Relaxing moves the nearest atoms: 6 Tm by 0.04 Å outwards.", "A learned potential (PET-OMat) gave DFT its first guess, and found no other low minimum by pushing the atoms around this vacancy."]}, "run_times": {"this_property": ["The learned potential PET-OMat, relaxations of a supercell with a vacancy (49 atoms, 1 defect position): 26 s on 16 vCPUs (AMD EPYC).", "Our DFT code, r²SCAN relaxation in a fixed cell, 2 runs (18 k-points, 4 steps): 35 s (49 atoms) and 36 s (50 atoms) on 16 vCPUs.", "Our DFT code, r²SCAN single point, 3 runs: from 31 s (49 atoms, 18 k-points) to 2.7 min (49 atoms, 150 k-points) on 16 vCPUs (Intel Xeon), summing to 4.2 min.", "Our DFT code, r²SCAN single point (5 atoms, 180 k-points): 6 s on 4 vCPUs (Intel Xeon).", "Together these used 93 vCPU-minutes.", "Its runs, timed or not, include those on the perfect crystal, but not any shared ones behind its element's energy."]}}